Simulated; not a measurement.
{"formula": "SrRh6B4", "space_group": "P6/mmm", "property": "orbital make-up of the electronic states", "method": {"name": "r²SCAN, with Löwdin's projections of the states", "program": "our DFT code", "known_error": "In our tests on 61 crystals, our DFT code and VASP agreed within 0.05 eV on a centre and 1 point on a share nine times in ten, but another choice of orbitals often changes a share by 10 to 60% of itself, and typically moves a centre by 0.1 eV, or by 0.3 for an early metal's d and 0.7 for a metal's p."}, "notes": ["Our DFT code projects the states on free atoms' orbitals, made orthogonal by Löwdin's method, and our own script averages over energy, so counts and shares are approximate.", "A shell's centre is the mean energy of the middle 80% of its filled states, over all its element's atoms, and its marks are the means around their 10% and 90% points. Its count includes its share of the bonds, so a formally empty shell has one too.", "Energies are from the Fermi level, and states are counted down to −12 eV, or −17 for B 2p. A shell may have gaps between its marks, so its centre is a mean and needn't be a level. Weight in a distant band can pull a mark far out, and the centre too.", "Densities of states are of both spins, and are converged to about 5%, except beside narrow peaks and in dips. Those at the Fermi level are averaged over about 0.1 eV, so beside a steep edge they take in its tail.", "The rest of the states lies in shells that aren't named, such as most elements' outer s, or in no orbital, as between the atoms. Most metals' empty p shells aren't projected on, so their neighbours' counts and shares take in part of that weight.", "The empty d shell of Sr is projected on for the shares, and not for the counts.", "The d shell of Sr is wide enough to take in part of the neighbours' states, so its weight at the Fermi level can be too high."], "structure": {"cell": {"a": 5.651, "c": 5.591}, "sites": [["Sr", "1a", 0, 0, 0], ["Rh", "6i", 0.5, 0, 0.2527], ["B", "2c", "1/3", "2/3", 0], ["B", "2d", "1/3", "2/3", 0.5]], "relaxed_in": "r²SCAN", "starting_structure": "a calculated one, made by putting other elements into a structure from the Materials Project or the Crystallography Open Database and relaxing it with the learned potential PET-OMat"}, "values": {"filled_shells": {"Rh 4d": {"electrons_per_atom": 8.2, "centre_eV": -2.55, "lower_mark_eV": -5.6, "upper_mark_eV": -0.7}, "B 2p": {"electrons_per_atom": 2.3, "centre_eV": -3.92, "lower_mark_eV": -6.3, "upper_mark_eV": -1.0}}, "states_at_the_fermi_level_per_eV_per_atom": 0.28, "mean_states_per_eV_per_atom_in_ranges_from_the_fermi_level": {"−1.5 to 0 eV": 1.15, "−0.3 to 0 eV": 0.48, "0 to 0.3 eV": 0.23, "0 to 1.5 eV": 0.22}, "shares_at_the_fermi_level_percent": {"Rh 4d": 69, "B 2p": 20, "Sr 4d": 2, "the rest": 8}, "states_at_the_fermi_level_per_eV_per_atom_of_its_element": {"Sr 4d": 0.065, "Rh 4d": 0.36, "B 2p": 0.16}}, "ground_state": {"method": "r²SCAN", "program": "our DFT code", "energy_above_hull_meV_per_atom": 57, "magnetic_order": "none"}, "notes_on_the_results": {"notes": ["Within 1.5 eV of the Fermi level the density of states, per eV and atom and averaged over about 0.1 eV, is highest (1.76) at −1.20 eV. It stays above half of that from −1.88 to −0.48 eV, which reaches beyond those 1.5 eV. Within 1.5 eV of the Fermi level it is lowest (0.14) at +0.80 eV."]}, "run_times": {"this_property": ["Our DFT code, r²SCAN single point with density of states, 2 runs (11 atoms, 7×7×7 k-mesh, 2,352-point k-mesh for the density of states): 14 to 18 s each on 16 vCPUs.", "Of these, the runs added for the analysis of the shells (methods run: r²SCAN) used 4.8 vCPU-minutes.", "Of these, the runs added for the analysis of the Fermi level (methods run: r²SCAN) used 3.7 vCPU-minutes.", "A calculation may also rest on runs that weren't added for it."]}}